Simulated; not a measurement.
{"formula": "GaRuSbO6", "space_group": "P4_2nm", "property": "surface energy and band edges", "of": {"face": "(1 0 0)", "termination": "3 O, with GaRuSb at 0.89 Å beneath it as cut"}, "method": {"name": "r²SCAN on a slab, with HSE06 for the band edges that are marked so", "program": "dft", "known_error": "Magnets with a gap are untested, and on ten faces of other crystals ionisation energies were on average 0.8 eV too low in r²SCAN and 0.4 eV off in HSE06, and up to 1.7 and 1.1 too low."}, "notes": ["The slab was started in the crystal's magnetic order, and no other was tried at the face.", "The band edges are the crystal's own, and leave out the face's states in the gap.", "The moments are sizes, for each element's outermost atoms, however deep those lie. Each is within a sphere whose radius is about 0.4 of its atom's shortest bond, so a change in that bond at the face changes the value by that alone.", "The cut breaks 4.7 Ga–O (1.97 Å), 4.7 Ru–O (1.97 Å) and 4.7 Sb–O (1.99 Å) bonds per nm², for the two new faces together.", "The slab's atoms weren't shaken in DFT, so any distortion that orders the orbitals at the face may have been missed. In our tests with a U on six faces whose ions have a choice of orbitals, shaking lowered two surface energies, by 12 and 23%.", "The slab is bare and stoichiometric. A learned potential (PET-OMat) chose its cut and starting positions, from which r²SCAN relaxed it, with its middle held. A reconstruction may have been missed.", "The values leave out spin–orbit coupling.", "The remaining notes are on the crystal's structure and ground state.", "The magnetic orders were compared without spin–orbit coupling, which is strong on Ru, and can change which is lowest.", "r²SCAN can choose the wrong magnetic order, or give one to a crystal that really has none."], "caution": "The crystal's structure or ground state is in some doubt; see the notes after the results.", "values": {"surface_energy_J_per_m2": 1.54, "ionisation_energy_eV": 6.99, "electron_affinity_eV": 6.16, "ionisation_energy_hse06_eV": 8.15, "electron_affinity_hse06_eV": 5.82, "gap_at_face_eV": 0.63, "filled_surface_states_above_valence_top_eV": 0.2, "tensile_surface_stress_averaged_over_directions_N_per_m": 1.4, "outer_atoms_move_out_from_slab_middle_A": {"O": 0.08}, "moment_within_spheres_of_topmost_atoms_μB": {"Ru": 1.05}, "their_moment_within_spheres_in_the_crystal_μB": {"Ru": 1.14}}, "structure": {"cell": {"a": 4.57, "c": 9.261}, "sites": [["Ga", "2a", 0, 0, 0], ["Ru", "2a", 0, 0, 0.3334], ["Sb", "2a", 0, 0, 0.6668], ["O", "4c", 0.1922, 0.1922, 0.1643], ["O", "4c", 0.1949, 0.1949, 0.4994], ["O", "4c", 0.1956, 0.1956, 0.8336]], "relaxed_in": "r²SCAN", "starting_structure": "a calculated one from the Alexandria database", "slab": {"atoms": 180, "thickness_A": 22.8, "surface_cell": {"a": 9.14, "b": 10.33, "gamma": 116.3}}}, "ground_state": {"method": "r²SCAN", "program": "dft", "energy_above_hull_meV_per_atom": 9, "magnetic_order": "antiferromagnetic"}, "notes_on_the_results": {"notes": ["Another cut of this face gives 1.72 J/m².", "The remaining notes are on the crystal's structure and ground state.", "Without a U, the gap in r²SCAN of a compound with moments on an open d shell can be several times too narrow."]}, "run_times": {"this_property": ["The learned potential PET-OMat, first guess at the structure, which DFT may not use (36 atoms): 14 s on 4 vCPUs (AMD EPYC).", "The learned potential PET-OMat, screening and relaxations of candidate slabs, 6 runs: from 10 s (at most 96 atoms) to 12 min (at most 200 atoms, 9 faces) on 16 vCPUs (AMD EPYC), summing to 22 min.", "r²SCAN relaxation in a fixed cell, 8 runs (spin-polarised, cell with vacuum): from 3.0 min (108 atoms, 9 k-points, 8 steps) to 9.8 min (180 atoms, 9 k-points, 6 steps) on 16 vCPUs (AMD EPYC), summing to 45 min.", "r²SCAN relaxation in a fixed cell, 3 runs (spin-polarised, cell with vacuum): from 4.1 min (216 atoms, 8 k-points, 8 steps) to 9.9 min (180 atoms, 16 k-points, 7 steps) on 32 vCPUs, summing to 18 min.", "r²SCAN single point, 17 runs (spin-polarised): from 27 s (36 atoms, 96 k-points) to 6.8 min (180 atoms, 12 k-points, cell with vacuum) on 16 vCPUs, summing to 63 min.", "r²SCAN single point, 2 runs (180 atoms, 36 k-points, spin-polarised, cell with vacuum): 19 to 28 min each on 32 vCPUs (Intel Xeon).", "r²SCAN single point with band energies, 5 runs (spin-polarised): from 16 s (36 atoms, 75 k-points, bands at 1 k-point) to 14 min (216 atoms, 10 k-points, bands at 10 k-points, cell with vacuum) on 16 vCPUs, summing to 45 min.", "r²SCAN single point with band energies (36 atoms, 32 k-points, bands at 1 k-point, spin-polarised): 33 s on 4 vCPUs (Intel Xeon).", "HSE06 single point with band energies (36 atoms, 32 k-points, bands at 4 k-points, spin-polarised): 68 s on 32 vCPUs (AMD EPYC).", "HSE06 single point, 2 runs (108 atoms, 4 k-points, spin-polarised, cell with vacuum): 8.9 to 10 min each on 16 vCPUs (AMD EPYC).", "HSE06 single point (108 atoms, 6 k-points, spin-polarised, cell with vacuum): 9.8 min on 32 vCPUs (Intel Xeon).", "Together these used 92 vCPU-hours.", "These runs were for 5 cuts of its faces together."]}}